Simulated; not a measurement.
{"formula": "Sr5Au2N2", "space_group": "C2/m", "property": "Mössbauer parameters", "of": {"nucleus": "197Au"}, "method": {"name": "r²SCAN+rVV10", "program": "dft", "known_error": "Those of linear gold(I) were 11 to 38% too small, and those of square-planar gold(III) up to 1.9 mm/s off, most of all where the measured one is near zero."}, "notes": ["Spin–orbit coupling is left out, which can move the gradients at and beside Au. In our tests it moved some heavy elements' by next to nothing, and Bi's in Bi₂Se₃ by over half.", "The line was fitted to shifts from −1.47 to +2.45 mm/s, so one outside that range may be further off."], "structure": {"cell": {"a": 16.07, "b": 4.47, "c": 7.297, "beta": 94.84}, "sites": [["Sr", "2a", 0, 0, 0], ["Sr", "4i", 0.1235, 0, 0.5963], ["Sr", "4i", 0.3197, 0, 0.9323], ["Au", "4i", 0.4759, 0, 0.676], ["N", "4i", 0.1565, 0, 0.9154]], "relaxed_in": "r²SCAN+rVV10", "starting_structure": "a calculated one from the Alexandria database"}, "values": {"sites": {"Au": {"isomer_shift_mm_per_s": null, "quadrupole_splitting_mm_per_s": -1.17, "Vzz_1e21_V_per_m2": -11.0, "asymmetry": 0.05, "Vzz_axis": "towards a neighbouring Au"}}}, "ground_state": {"method": "r²SCAN+rVV10", "program": "dft", "energy_above_hull_meV_per_atom": 81, "magnetic_order": "none"}, "notes_on_the_results": {"notes": ["The parameters are for atoms at rest. Velocities are for the γ ray of 77.3 keV. The splitting has the sign of eQVzz, for the ground level's tabulated quadrupole moment Q of +547 mb (Stone, IAEA, INDC(NDS)-0833, 2021).", "At Au the isomer shift comes out as +7.49 mm/s.", "By Löwdin's projections in the DFT code, Au's d orbitals hold 9.74 electrons, and dxy + dx²−y² − (dxz + dyz)/2 − dz² is +0.02, with z along the axis of Vzz. These counts move charge from anions to cations, so they compare only between sites with like neighbours, and to about 0.03 electron. A positive imbalance makes Vzz more positive, but uneven p orbitals, which aren't counted, often outweigh it.", "The isomer shift is against a source in Pt, from the density at the nucleus by a straight line that is fitted to the measured shifts of 12 sites. It misses those by nearly a fifth of their range, so the shift isn't given as a value."]}, "run_times": {"this_property": ["r²SCAN+rVV10 single point with electric field gradients (9 atoms, 1,600 k-points): 75 s on 16 vCPUs (Intel Xeon).", "r²SCAN+rVV10 single point with electric field gradients on a coarser k-mesh as a check (9 atoms, 756 k-points): 77 s on 4 vCPUs (Intel Xeon).", "r²SCAN+rVV10 single point (9 atoms, 360 k-points): 18 s on 16 vCPUs (AMD EPYC).", "Together these used 30 vCPU-minutes."]}}